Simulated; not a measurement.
{"title": "Ga (second layer) + Ge (top layer) → Ga (top layer) + Ge (second layer), on Si(001)-2×1, with its top layer of Ge", "sort": "direct exchange between the top two layers", "process": "epitaxy on Si from the vapour, or its doping, pretreatment or contamination", "equation": "Ga (second layer) + Ge (top layer) → Ga (top layer) + Ge (second layer)", "surface": "Si(001)-2×1, with its top layer of Ge: rows of dimers, eight to a cell. It is clean.", "series": [{"series": "direct exchange between the top two layers, as the dopant changes (crystal: Si; face: (001)-2×1; cover: none; top layers: with its top layer of Ge)", "what_changes": "the dopant", "here": "Ga"}, {"series": "direct exchange between the top two layers, as the top layers change (dopant: Ga; crystal: Si; face: (001)-2×1; cover: none)", "what_changes": "the top layers", "here": "with its top layer of Ge"}], "method": {"slab": "The slab has 7 atomic layers, and was built at the bulk's r²SCAN+rVV10 lattice constants. Its lowest two layers are held, as is the underside's ending of H. The top's reconstruction and cover were chosen, and weren't tested against others. For this record DFT relaxed all but the 64 held atoms of the slab's 144 (GaGe₁₆Si₉₅H₃₂), in a periodic cell of 15.37 by 15.37 Å at 90° (2.36 nm²) that is 22.5 Å high.", "dft": "Plane-wave PAW DFT in our DFT code, with a cutoff of 510 eV (around which the plane waves fade out), the single k-point (0.25, 0.25), Gaussian smearing of 0.02 eV and a dipole correction. Structures were converged on r²SCAN+rVV10's own forces, to 0.03 eV/Å unless a doubt says otherwise, by our optimiser, in which a learned potential only chooses the next point. Each energy is then a single point with a search for lower electronic states, magnetic ones included. The values in HSE06-D3(BJ), rev-vdW-DF2 and RPBE are such single points on r²SCAN+rVV10's structures, and not those methods' own minima or saddles. RPBE has no dispersion term, so can put a state that dispersion binds, as it does a large adsorbed molecule, far too high.", "search": "Paths were searched with the potential PET-MAD (PET-MAD-S 1.6, learned from r²SCAN without spin), with D3(BJ) added. It relaxed 32 chains of images to 2 given ends, and found 28 paths, repeats included. DFT's path ran on past the finished exchange, to an end that was little or no lower, and that tail is left out. 7 of the lowest paths were then tried in DFT. The record gives one that runs downhill from the gas if there is one, and otherwise the lowest, preferring those without side reactions. Each saddle has a negative curvature in DFT, and was followed down on both sides. A lower path, or another reaction altogether, may exist.", "zero_point_terms": "They are harmonic, from the vibrations of 7 atoms at and around the reacting bonds, with all the others held. Each is for r²SCAN+rVV10's own states, and needn't suit a method whose value is between others.", "warnings": "The optimiser's points go through the program's interface for dynamics, which can warn of a trajectory's energy whenever the search jumps to an unrelated structure. A real change of electronic state at a given structure shows against its single point, and is then listed as a doubt."}, "known_errors": ["This sort of step hasn't been checked against measurements. Where 17 of our saddles' energies from the gas were set against experiments, mostly for small molecules on silicon and metals, r²SCAN+rVV10 was off by 0.38 eV on average (70% of their mean size), and too low in 16. On the same structures the error was 0.30 eV (55%) in rev-vdW-DF2, 0.28 eV (51%) in RPBE.", "In 94 random steps of this kind, a second search with two to four times the tries found a path more than 0.1 eV lower, or one with no barrier, in 6, where barriers averaged 1.0 eV. Six slower ones hadn't ended, and neither search can find a mechanism that wasn't among its routes.", "On our structures, mostly of non-metals, VASP's single points repeated 133 of r²SCAN+rVV10's barriers to 0.008 eV on average (1% of their mean size), and 159 reaction energies to 0.012 eV (1%). A finer k-mesh moved such values by under 0.01 eV on average (under 1%), and by 0.17 eV at most.", "Energies are electronic ones, extrapolated to no smearing, with no zero-point, thermal or entropy terms and no spin–orbit coupling. They hold for this slab and coverage, and the slab's size wasn't varied for this case."], "reacting_bonds": {"site_and_mechanism": "the two bonded atoms swap places directly, with no adatom or vacancy to help"}, "outcome": "6 saddles were found on the path.", "values": [{"quantity": "barrier", "definition": "The energy of saddle 3 less that of intermediate 1. It's the path's largest rise from a minimum to a later saddle.", "eV": {"r²SCAN+rVV10": 1.04, "HSE06-D3(BJ)": 1.09, "rev-vdW-DF2": 0.71, "RPBE": 0.67}, "agreement": "The slab's 3 methods with dispersion span 0.38 eV, or 37% of r²SCAN+rVV10's value.", "zero_point_term_to_add_eV": {"r²SCAN+rVV10": -0.03}}, {"quantity": "reverse barrier", "definition": "The energy of saddle 3 less that of the path's end. It's the largest such rise on the way back from the path's end.", "eV": {"r²SCAN+rVV10": 1.44, "HSE06-D3(BJ)": 1.43, "rev-vdW-DF2": 1.3, "RPBE": 1.35}, "agreement": "The slab's 3 methods with dispersion span 0.14 eV, or 10% of r²SCAN+rVV10's value.", "zero_point_term_to_add_eV": {"r²SCAN+rVV10": -0.02}}, {"quantity": "reaction energy", "definition": "The energy of the path's end less that of the surface before the step. It's negative where the step releases energy. The product is the minimum in which this path ends, and may not be the lowest.", "eV": {"r²SCAN+rVV10": -0.43, "HSE06-D3(BJ)": -0.38, "rev-vdW-DF2": -0.62, "RPBE": -0.73}, "agreement": "The slab's 3 methods with dispersion agree on the sign, and span 0.24 eV, or 56% of r²SCAN+rVV10's value. RPBE, without dispersion, has the same sign as r²SCAN+rVV10.", "zero_point_term_to_add_eV": {"r²SCAN+rVV10": -0.01}}, {"quantity": "reaction energy to the lowest product found", "definition": "The same equation's energy, to the lowest product of a separate search over sites and conformers, which was built by rule and relaxed by DFT. No path to that product was calculated. This case's series take this value. In it Ga23 is bonded to Si19, Ge7 and Ge8; Ge7 is bonded to Ge11, Si38, Ga23 and Si39. It's the lower of the two in r²SCAN+rVV10, but in rev-vdW-DF2 and RPBE the product of the plain reaction energy lies lower.", "eV": {"r²SCAN+rVV10": -0.5, "HSE06-D3(BJ)": -0.5, "rev-vdW-DF2": -0.43, "RPBE": -0.46}, "agreement": "The slab's 3 methods with dispersion agree on the sign, and span 0.07 eV, or 14% of r²SCAN+rVV10's value. RPBE, without dispersion, has the same sign as r²SCAN+rVV10."}], "rate_constants": {"about": "log₁₀ of rates in s⁻¹ over one saddle at one site, by harmonic transition-state theory. Each takes its method's energies, and r²SCAN+rVV10's quantum vibrations of the atoms that the zero-point terms cover, with those under 50 cm⁻¹ raised to that. The spread is that of the methods with dispersion. It isn't the whole error, since tunnelling, other paths, anharmonic motion and the other atoms' entropy are left out. None is given where a barrier is too low for the theory, or from a molecule that the method binds by under 3kT. They haven't been checked against measurements, and aren't rates of growth or etching.", "tables": [{"of": "From intermediate 1 over saddle 3.", "rates": [{"celsius": 400, "log10_per_second": {"r²SCAN+rVV10": 5.6, "HSE06-D3(BJ)": 5.3, "rev-vdW-DF2": 8.1, "RPBE": 8.4}, "spread_in_decades": 2.8}, {"celsius": 600, "log10_per_second": {"r²SCAN+rVV10": 7.4, "HSE06-D3(BJ)": 7.2, "rev-vdW-DF2": 9.3, "RPBE": 9.6}, "spread_in_decades": 2.1}, {"celsius": 800, "log10_per_second": {"r²SCAN+rVV10": 8.5, "HSE06-D3(BJ)": 8.3, "rev-vdW-DF2": 10.1, "RPBE": 10.3}, "spread_in_decades": 1.8}, {"celsius": 1000, "log10_per_second": {"r²SCAN+rVV10": 9.3, "HSE06-D3(BJ)": 9.1, "rev-vdW-DF2": 10.6, "RPBE": 10.8}, "spread_in_decades": 1.5}]}, {"of": "Backwards from the path's end over saddle 3.", "rates": [{"celsius": 400, "log10_per_second": {"r²SCAN+rVV10": 2.4, "HSE06-D3(BJ)": 2.4, "rev-vdW-DF2": 3.5, "RPBE": 3.1}, "spread_in_decades": 1.1}, {"celsius": 600, "log10_per_second": {"r²SCAN+rVV10": 4.8, "HSE06-D3(BJ)": 4.9, "rev-vdW-DF2": 5.7, "RPBE": 5.4}, "spread_in_decades": 0.9}, {"celsius": 800, "log10_per_second": {"r²SCAN+rVV10": 6.4, "HSE06-D3(BJ)": 6.4, "rev-vdW-DF2": 7.1, "RPBE": 6.8}, "spread_in_decades": 0.7}, {"celsius": 1000, "log10_per_second": {"r²SCAN+rVV10": 7.5, "HSE06-D3(BJ)": 7.5, "rev-vdW-DF2": 8.0, "RPBE": 7.8}, "spread_in_decades": 0.5}]}]}, "notes": ["HSE06-D3(BJ)'s values are less sure, since the program warned of saddle 6 and the path's end (dispersion reference change, gap may close)."], "states": {"about": "All of these are r²SCAN+rVV10's, unless a key names another method. An atom's number is its place in the cell, and a bonded neighbour is any atom within about 1.3 times the sum of the covalent radii, which at a saddle can be a mere contact. Energies count from the surface before the step, with any arriving gas far away. An imaginary wavenumber is from DFT's curvature along a direction that the optimiser's model gave, so its size is a lower limit. Bader's charges are left out where their basins were doubtful, and on a slab with covalent bonds between like atoms, where their signs can mislead. Löwdin's are on another scale, and are too positive by the electrons that their orbitals miss, as their mean shows. Atoms' moments are Hirshfeld's. A slab's gap and edges are those of the whole thin slab at its k-points, surface states and underside included, so they aren't the material's own. Those points omit Γ, so they can overstate even the slab's gap, and serve only to compare states. The dipole is the whole cell's, and is positive where its positive end is on top.", "in_order": [{"state": "the surface before the step", "is": "a minimum", "energy_eV": 0.0, "bonded_neighbours_Å": {"Ga23": "Ge7 2.36, Ge11 2.38, Si38 2.36, Si39 2.58", "Ge11": "Si27 2.36, Ga23 2.38, Ge12 2.50"}, "loewdin_charges_e": {"Ga23": -0.17, "Ge11": 0.19, "mean of all atoms": 0.04}, "moments_muB": {"cell": 1.0, "Ge8": 0.48}, "gap_eV": {"r²SCAN+rVV10": 0.59, "HSE06-D3(BJ)": 0.91}, "band_edges_from_the_vacuum_eV": {"r²SCAN+rVV10": {"highest_filled": -5.09, "lowest_empty": -4.5}, "HSE06-D3(BJ)": {"highest_filled": -5.19, "lowest_empty": -4.28}}, "dipole_e_Å": -0.01}, {"state": "the path's start", "is": "a minimum", "energy_eV": 0.0}, {"state": "saddle 1", "is": "a saddle", "energy_eV": 0.04, "imaginary_wavenumber_per_cm": 92, "bonded_neighbours_Å": {"Ga23": "Si38 2.37, Si39 2.55, Ge11 2.37, Ge7 2.38", "Ge11": "Si27 2.37, Ga23 2.37, Ge12 2.52"}, "loewdin_charges_e": {"Ga23": -0.17, "Ge11": 0.19, "mean of all atoms": 0.04}, "moments_muB": {"cell": 1.0, "Ge8": 0.3, "Ge7": 0.22}, "gap_eV": {"r²SCAN+rVV10": 0.46, "HSE06-D3(BJ)": 0.72}, "dipole_e_Å": 0.01}, {"state": "intermediate 1", "is": "a minimum", "energy_eV": -0.03, "bonded_neighbours_Å": {"Ga23": "Si38 2.37, Si39 2.53, Ge11 2.38, Ge7 2.41", "Ge11": "Si27 2.37, Ga23 2.38, Ge12 2.52"}, "loewdin_charges_e": {"Ga23": -0.16, "Ge11": 0.17, "mean of all atoms": 0.04}, "moments_muB": {"cell": 1.0, "Ge7": 0.45}, "gap_eV": {"r²SCAN+rVV10": 0.58, "HSE06-D3(BJ)": 0.87}, "dipole_e_Å": 0.01}, {"state": "saddle 2", "is": "a saddle", "energy_eV": 0.09, "imaginary_wavenumber_per_cm": 137, "bonded_neighbours_Å": {"Ga23": "Ge11 2.38, Ge7 2.43, Si38 2.38, Si39 2.56", "Ge11": "Si27 2.37, Ga23 2.38, Ge12 2.47"}, "loewdin_charges_e": {"Ga23": -0.12, "Ge11": 0.14, "mean of all atoms": 0.04}, "moments_muB": {"cell": 1.0, "Ge12": 0.27, "Ge7": 0.25}, "gap_eV": {"r²SCAN+rVV10": 0.3, "HSE06-D3(BJ)": 0.49}, "dipole_e_Å": -0.02}, {"state": "intermediate 2", "is": "a minimum", "energy_eV": -0.02}, {"state": "saddle 3", "is": "a saddle", "energy_eV": 1.01, "imaginary_wavenumber_per_cm": 91, "bonded_neighbours_Å": {"Ga23": "Ge11 2.32, Ge7 2.38", "Ge11": "Ga23 2.32, Si27 2.46, Si39 2.49, Si38 2.71, Ge12 3.05"}, "loewdin_charges_e": {"Ga23": 0.19, "Ge11": -0.07, "mean of all atoms": 0.04}, "moments_muB": {"cell": 1.0, "Ge12": 0.31, "Ge8": 0.14}, "gap_eV": {"r²SCAN+rVV10": 0.39, "HSE06-D3(BJ)": 0.59}, "dipole_e_Å": 0.0, "other_bonds_since_the_reactants": "Ge11–Si38 and Ge11–Si39 formed, and Ga23–Si38 and Ga23–Si39 parted"}, {"state": "intermediate 3", "is": "a minimum", "energy_eV": 0.83, "other_bonds_since_the_reactants": "Ge8–Ga23, Ge11–Si38 and Ge11–Si39 formed, and Ge11–Ge12, Ga23–Si38 and Ga23–Si39 parted"}, {"state": "saddle 4", "is": "a saddle", "energy_eV": 0.84, "imaginary_wavenumber_per_cm": 36, "bonded_neighbours_Å": {"Ga23": "Ge11 2.36, Ge7 2.39, Ge8 3.02", "Ge11": "Ga23 2.36, Si38 2.45, Si27 2.50, Si39 2.50"}, "loewdin_charges_e": {"Ga23": 0.23, "Ge11": -0.08, "mean of all atoms": 0.04}, "moments_muB": {"cell": 1.0, "Ge12": 0.46}, "gap_eV": {"r²SCAN+rVV10": 0.44, "HSE06-D3(BJ)": 0.67}, "dipole_e_Å": -0.01, "other_bonds_since_the_reactants": "Ge8–Ga23, Ge11–Si38 and Ge11–Si39 formed, and Ge11–Ge12, Ga23–Si38 and Ga23–Si39 parted"}, {"state": "intermediate 4", "is": "a minimum", "energy_eV": 0.78, "other_bonds_since_the_reactants": "Ge8–Ga23, Ge11–Si38, Ge11–Si39 and Ge12–Ga23 formed, and Ge11–Ge12, Ga23–Si38 and Ga23–Si39 parted"}, {"state": "saddle 5", "is": "a saddle", "energy_eV": 0.83, "imaginary_wavenumber_per_cm": 77, "bonded_neighbours_Å": {"Ga23": "Ge11 2.42, Ge7 2.51, Ge12 2.65, Ge8 2.94", "Ge11": "Ga23 2.42, Si38 2.42, Si27 2.50, Si39 2.51"}, "loewdin_charges_e": {"Ga23": 0.13, "Ge11": -0.04, "mean of all atoms": 0.04}, "moments_muB": {"cell": 1.0, "Ge12": 0.25, "Ge11": 0.17, "Ga23": 0.11}, "gap_eV": {"r²SCAN+rVV10": 0.33, "HSE06-D3(BJ)": 0.58}, "dipole_e_Å": -0.06, "other_bonds_since_the_reactants": "Ge8–Ga23, Ge11–Si38, Ge11–Si39 and Ge12–Ga23 formed, and Ge11–Ge12 and Ga23–Si38 parted"}, {"state": "intermediate 5", "is": "a minimum", "energy_eV": 0.72, "other_bonds_since_the_reactants": "Ge8–Ga23, Ge11–Si38, Ge11–Si39, Ge12–Ga23 and Ga23–Si24 formed, and Ge11–Ge12, Ga23–Si38 and Ga23–Si39 parted"}, {"state": "saddle 6", "is": "a saddle", "energy_eV": 0.72, "imaginary_wavenumber_per_cm": 25, "bonded_neighbours_Å": {"Ga23": "Ge11 2.42, Ge12 2.46, Si24 2.87", "Ge11": "Ga23 2.42, Si38 2.43, Si39 2.45, Si27 2.71"}, "loewdin_charges_e": {"Ga23": 0.24, "Ge11": -0.08, "mean of all atoms": 0.04}, "moments_muB": {"cell": 1.0, "Ge8": 0.36, "Ge7": 0.16}, "gap_eV": {"r²SCAN+rVV10": 0.44, "HSE06-D3(BJ)": 0.69}, "dipole_e_Å": -0.02, "other_bonds_since_the_reactants": "Ge11–Si38, Ge11–Si39, Ge12–Ga23 and Ga23–Si24 formed, and Ge7–Ga23, Ge11–Ge12, Ga23–Si38 and Ga23–Si39 parted"}, {"state": "the path's end", "is": "a minimum", "energy_eV": -0.43, "bonded_neighbours_Å": {"Ga23": "Si27 2.46, Ge12 2.49, Ge11 2.52", "Ge11": "Si38 2.40, Si39 2.41, Ga23 2.52, Ge7 2.53"}, "loewdin_charges_e": {"Ga23": 0.12, "Ge11": -0.04, "mean of all atoms": 0.04}, "moments_muB": {"cell": 1.0, "Ge11": 0.16, "Si27": 0.13, "Ga23": 0.11}, "gap_eV": {"r²SCAN+rVV10": 0.27, "HSE06-D3(BJ)": 0.54}, "dipole_e_Å": -0.08, "other_bonds_since_the_reactants": "Ge7–Ge11, Ge11–Si38, Ge11–Si39, Ge12–Ga23 and Ga23–Si27 formed, and Ge7–Ga23, Ge11–Ge12, Ge11–Si27, Ga23–Si38 and Ga23–Si39 parted"}]}, "structures": {"about": "Positions in Å of the reacting groups and the atoms that hold them, with the vacuum along +z. The slab is periodic in its plane, so two bonded atoms may be printed a cell apart. The minima and saddles are r²SCAN+rVV10's.", "the path's start": "Ge7 8.63 3.94 14.64; Ge8 11.05 3.83 14.94; Ge11 8.75 7.81 14.69; Ge12 11.13 7.73 15.41; Ga23 7.55 5.91 13.90; Si24 11.50 5.90 13.82; Si27 7.79 9.79 13.83; Si38 5.67 5.79 12.48; Si39 9.64 5.71 12.40", "saddle 1": "Ge7 8.52 3.83 14.76; Ge8 10.92 3.84 14.74; Ge11 8.71 7.73 14.73; Ge12 11.12 7.76 15.45; Ga23 7.56 5.83 13.90; Si24 11.49 5.96 13.83; Si27 7.81 9.71 13.79; Si38 5.67 5.77 12.49; Si39 9.61 5.78 12.40", "saddle 2": "Ge7 8.31 3.67 15.31; Ge8 10.66 3.82 14.63; Ge11 8.52 7.60 14.66; Ge12 10.93 7.75 15.19; Ga23 7.58 5.54 13.94; Si24 11.53 5.86 13.83; Si27 7.80 9.67 13.75; Si38 5.69 5.74 12.50; Si39 9.61 5.83 12.42", "saddle 3": "Ge7 8.51 2.99 15.83; Ge8 10.66 3.80 14.69; Ge11 7.90 7.03 13.84; Ge12 10.58 7.68 15.15; Ga23 7.60 4.99 14.91; Si24 11.52 5.86 13.87; Si27 7.74 9.47 13.62; Si38 5.83 5.83 12.56; Si39 9.62 5.90 12.44", "saddle 4": "Ge7 8.77 3.03 15.99; Ge8 10.81 3.74 14.67; Ge11 7.64 6.84 13.66; Ge12 10.82 7.57 15.36; Ga23 8.30 5.28 15.31; Si24 11.52 5.85 13.83; Si27 7.72 9.33 13.63; Si38 5.72 5.89 12.47; Si39 9.58 5.88 12.42", "saddle 5": "Ge7 8.67 3.47 15.86; Ge8 10.84 3.72 14.71; Ge11 7.65 6.85 13.61; Ge12 11.13 7.50 15.46; Ga23 9.00 5.91 15.38; Si24 11.60 5.79 13.83; Si27 7.69 9.35 13.59; Si38 5.73 5.89 12.49; Si39 9.63 5.86 12.41", "saddle 6": "Ge7 8.33 3.93 15.45; Ge8 10.72 3.83 14.77; Ge11 7.69 6.58 13.65; Ge12 11.71 7.65 15.48; Ga23 9.37 6.92 15.36; Si24 11.52 5.85 13.78; Si27 7.76 9.29 13.65; Si38 5.69 5.84 12.49; Si39 9.62 5.89 12.33", "the path's end": "Ge7 8.23 3.81 15.49; Ge8 10.59 3.87 14.62; Ge11 7.74 5.66 13.82; Ge12 11.21 7.69 15.49; Ga23 8.84 7.73 14.75; Si24 11.47 5.92 13.81; Si27 7.76 9.71 13.78; Si38 5.74 5.77 12.51; Si39 9.62 5.77 12.31"}, "run_times": ["r²SCAN+rVV10 relaxation in our DFT code, with the learned potential PET-MAD choosing the steps, 6 runs (144 atoms): 192 to 417 s each on 16 vCPUs (AMD EPYC).", "r²SCAN+rVV10 single point in our DFT code, with a search for lower electronic states, 19 runs (144 atoms): 122 to 409 s each on 16 vCPUs (AMD EPYC, Intel Xeon).", "search for the step's paths with the learned potential PET-MAD and D3(BJ) (144 atoms): 6,079 s on 16 vCPUs (AMD EPYC).", "r²SCAN+rVV10 search for saddles and their ends in our DFT code, with the learned potential PET-MAD choosing the steps (144 atoms): 23,188 s on 16 vCPUs (AMD EPYC).", "rev-vdW-DF2 single point in our DFT code, with a search for lower electronic states, 2 runs (144 atoms): 163 to 172 s each on 16 vCPUs (AMD EPYC).", "RPBE single point in our DFT code, with a search for lower electronic states, 2 runs (144 atoms): 119 to 125 s each on 16 vCPUs (AMD EPYC, Intel Xeon).", "HSE06-D3(BJ) single point in our DFT code, with a search for lower electronic states, 2 runs (144 atoms): 20 to 23 s each on one H200.", "rev-vdW-DF2 single points on 8 structures in our DFT code, with a search for lower electronic states (144 atoms): 1,296 s on 16 vCPUs (AMD EPYC).", "RPBE single points on 8 structures in our DFT code, with a search for lower electronic states (144 atoms): 1,084 s on 16 vCPUs (AMD EPYC).", "HSE06-D3(BJ) single points on 8 structures in our DFT code, with a search for lower electronic states (144 atoms): 166 s on one H200.", "r²SCAN+rVV10 force constants by finite differences in our DFT code, 9 runs (144 atoms): 1,159 to 1,519 s each on 16 vCPUs (AMD EPYC)."]}